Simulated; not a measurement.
{"formula": "AsTeS3", "space_group": "P2_1/c", "property": "relaxed structure and formation energy", "method": {"name": "r²SCAN+rVV10", "program": "dft", "known_error": "On crystals of molecules or chains in our tests, it missed measured formation enthalpies by 0.07 eV per atom and volumes by 3% on average. Its competing phases and elements may have used any of our builds. Put on one zero, their energies agreed within 0.13 meV per atom in nine of ten, but about one magnetic run in fifty ended in another state."}, "notes": ["The values with spin–orbit coupling rest on a further run, with no atom moved. All the others leave it out.", "The hull is built from a list of measured and predicted phases of these elements, in the same method. Most of those were relaxed by a learned potential and then loosely by DFT, which in a few left the potential's cell as it was.", "A label such as S1 counts that element's sites, in the structure's order.", "The formation energy is relative to grey As, trigonal Te and orthorhombic S₈.", "Our list of phases has no other structure of this formula, so none was compared."], "caution": "Some of these results are doubtful; see the notes after them.", "structure": {"cell": {"a": 3.569, "b": 16.459, "c": 9.016, "beta": 91.26}, "sites": [["As", "4e", 0.2515, 0.1237, 0.4737], ["Te", "4e", 0.2913, 0.5839, 0.6313], ["S", "4e", 0.2465, 0.7059, 0.9482], ["S", "4e", 0.2528, 0.029, 0.6586], ["S", "4e", 0.2747, 0.0949, 0.0657]], "relaxed_in": "r²SCAN+rVV10", "before_relaxation": {"source": "a calculated one from the Alexandria database", "space_group": "P2_1/c", "cell": {"a": 3.604, "b": 17.671, "c": 9.597, "beta": 91.16}, "sites": [["As", "4e", 0.2483, 0.1141, 0.4934], ["Te", "4e", 0.2772, 0.5717, 0.6377], ["S", "4e", 0.2509, 0.6901, 0.9292], ["S", "4e", 0.2544, 0.0214, 0.663], ["S", "4e", 0.2765, 0.0922, 0.0449]]}}, "values": {"formation_energy_eV_per_atom": 0.027, "energy_above_hull_meV_per_atom": 113, "cohesive_energy_eV_per_atom": 2.93, "band_gap_eV": 0.21, "gap_is_direct": true, "least_direct_gap_eV": 0.21, "density_g_per_cm3": 3.75, "volume_Å3_per_atom": 26.48, "magnetic_order": "none", "formation_energy_with_spin_orbit_eV_per_atom": 0.032, "band_gap_with_spin_orbit_eV": 0.22, "least_direct_gap_with_spin_orbit_eV": 0.22, "dimensions_of_bonding": 1, "is_polar": false, "nearest_neighbours_Å": {"As–S": 2.28, "Te–S": 2.39}, "neighbours": {"As": "3 S (1 at 2.28, 1 at 2.34 and 1 at 2.35 Å) [AsS₃ trigonal pyramid]", "Te": "3 S (1 at 2.39, 1 at 2.63 and 1 at 2.67 Å)", "S1": "2 As at 2.34 and 2.35 Å (99° apart)", "S2": "1 As at 2.28 Å and 1 Te at 2.63 Å (As–S–Te 106°)", "S3": "2 Te at 2.39 and 2.67 Å (90° apart)"}, "lowest_mixture_of_other_formulas": [{"formula": "As2S3", "space_group": "P2_1/c", "share_of_atoms": 0.5, "formation_energy_eV_per_atom": -0.172, "structure_is_from": "the Materials Project"}, {"formula": "S", "share_of_atoms": 0.3}, {"formula": "Te", "share_of_atoms": 0.2}], "energy_above_that_mixture_meV_per_atom": 113}, "notes_on_the_results": {"notes": ["DFT reaches this structure both by itself and after a learned potential has taken the relaxation's first steps. No distortion of lower symmetry was looked for, except any that an order of spins or orbitals brings, so the crystal may be unstable against one.", "With a gap as narrow as this crystal's, r²SCAN+rVV10 can put the wrong valley lowest, as it does in Ge.", "Through its 3 S, As shares corners with 2 As (As–S–As 99°) and 1 Te. Through its 3 S, Te shares corners with 1 As and 2 Te (Te–S–Te 90°).", "The strongest bonds, judged by their lengths, form chains, and the shortest contact between those is Te–S at 3.00 Å.", "No moments survive from a start with parallel spins.", "The band gap is direct, at the zone-boundary point k = (0.5, 0, 0). Here k is in the reciprocal axes of the conventional cell.", "Spin–orbit coupling changes the gap by at most a third, and on average narrows the direct gaps by under a third of the least one, so the bands are taken not to be inverted by it.", "In r²SCAN+rVV10, a gap as narrow as this crystal's is often half the real one, or less."]}, "run_times": {"relaxation_and_ground_state": ["The learned potential PET-MAD, first guess at the structure, which DFT may not use (20 atoms): 12 s on 4 vCPUs (AMD EPYC).", "r²SCAN+rVV10 single point, 3 runs (20 atoms, spin-polarised): from 8 s (20 k-points, light settings) to 11 s (16 k-points) on 16 vCPUs (AMD EPYC), summing to 29 s.", "r²SCAN+rVV10 single point, 2 runs (20 atoms, 20 k-points): 12 s (light settings) and 15 s on 4 vCPUs (AMD EPYC).", "r²SCAN+rVV10 relaxation, 5 runs (20 atoms): from 9 s (32 k-points, 2 steps) to 37 s (32 k-points, 13 steps) on 16 vCPUs (AMD EPYC), summing to 91 s.", "r²SCAN+rVV10 single point with band energies, 3 runs (20 atoms, 40 k-points): from 10 s (bands at 17 k-points) to 22 s (bands at 117 k-points) on 16 vCPUs (AMD EPYC), summing to 42 s.", "r²SCAN+rVV10+SOC single point with band energies, 2 runs (20 atoms, 20 k-points): 20 s (bands at 11 k-points) and 21 s (with a search for the band edges over many further k-points) on 16 vCPUs (AMD EPYC).", "Together these used 57 vCPU-minutes."]}}